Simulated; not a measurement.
{"formula": "ReB2", "space_group": "P6_3/mmc", "property": "the formation energy and the cohesive energy", "method": {"name": "the RPA on formation and cohesion, starting from the crystal as relaxed in r²SCAN", "program": "VASP 6.6.1", "as_run": ["VASP calculated the energy by the RPA, with exact exchange, on r²SCAN's orbitals, for the structure that r²SCAN relaxed, and moved no atom."], "by_quantity": ["formation energy, cohesive energy: RPA"], "in_general": "Exact exchange plus correlation in the random-phase approximation (RPA), on r²SCAN's orbitals, for the relaxed crystal, its elements and most free atoms, without vibrations. It takes metals and magnets. In our tests it missed 41 measured formation enthalpies by 0.05 eV per atom on average, and r²SCAN by 0.07. Twelve light insulators' cohesive energies were 0.1 to 0.4 eV per atom below the measurements in Goldzak et al. (2022). VASP gives the exchange and correlation energies. In a second check, our DFT code repeats them for the crystal and most elements, but no free atom. Our own scripts combine and extrapolate runs with several cutoffs, k-meshes, boxes and frozen cores.", "caveats": ["The error is judged from the changes with the k-mesh and from tests against a second program. The cohesive energy's error also has an allowance for the free atoms, which is largest, and partly a guess, for an open d shell. Both errors leave out the RPA's own error.", "The RPA's orbitals, r²SCAN's and not PBEsol's, were chosen here partly because they matched measured energies and volumes slightly better, in tests that may have included this crystal."]}, "notes": ["VASP calculated the energy by the RPA, with exact exchange, on r²SCAN's orbitals, for the structure that r²SCAN relaxed, and moved no atom.", "The error is judged from the changes with the k-mesh and from tests against a second program. The cohesive energy's error also has an allowance for the free atoms, which is largest, and partly a guess, for an open d shell. Both errors leave out the RPA's own error. The calculations went as far as 72 k-points for ReB₂."], "structure": {"cell": {"a": 2.903, "c": 7.461}, "sites": [["Re", "2c", "1/3", "2/3", 0.25], ["B", "4f", "1/3", "2/3", 0.5481]], "relaxed_in": "r²SCAN", "starting_structure": "a measured one from the Crystallography Open Database"}, "values": {"formation_energy_by_the_RPA_in_eV_per_atom": -0.42, "cohesive_energy_by_the_RPA_in_eV_per_atom": 6.78}, "notes_on_the_results": {"notes": ["Formation energy by the RPA: −0.42 ± 0.03 eV per atom, from hcp Re (space group P6_3/mmc) and α-rhombohedral B (space group R-3m), whose energies were found beforehand. Solid Re and B are as r²SCAN+rVV10 relaxed them.", "r²SCAN itself gives a formation energy of −0.459 eV per atom.", "Cohesive energy by the RPA: 6.78 ± 0.06 eV per atom, from free atoms, without zero-point motion. For comparison, it gives 7.87 for hcp Re and 5.59 for α-rhombohedral B, in eV per atom.", "r²SCAN itself gives a cohesive energy of 7.10 eV per atom. All of these leave out spin–orbit coupling, which lowers a free atom of Re, whose shell is open. That alone would make a measured cohesive energy lower."], "on_the_method": {"uncertainty_of_the_calculation": {"formation energy": "0.03 eV per atom", "cohesive energy": "0.06 eV per atom"}}}, "run_times": {"this_calculation": ["Choice of k-meshes: 1 s on 4 vCPUs (AMD EPYC).", "VASP, r²SCAN ground state (6 atoms, 6,912 k-points): 1.9 min on 16 vCPUs (Intel Xeon).", "VASP, RPA@r²SCAN total energy with its ground state (6 atoms, 18 k-points, 400 eV cutoff, all bands, 267 eV response cutoff): 4.4 min on 16 vCPUs (AMD EPYC).", "VASP, RPA@r²SCAN total energy at reduced cutoffs with its ground state, 3 runs (6 atoms, 320 eV cutoff, bands to 220 eV, 150 eV response cutoff): from 40 s (18 k-points) to 3.1 min (72 k-points) on 16 vCPUs (Intel Xeon), summing to 4.6 min.", "Together these used 2.9 vCPU-hours."]}}